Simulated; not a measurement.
{"formula": "Rb2CuTaTe4", "space_group": "Fddd", "property": "electric field gradients and quadrupole couplings", "method": {"name": "r²SCAN+rVV10", "program": "dft", "known_error": "In our tests on 74 crystals, 83 quadrupole couplings of various elements lay typically 10% from the measured ones, and within 25% four times in five, though small ones can be far off."}, "notes": ["The gradients are for atoms at rest. Vzz is the tensor's principal value of largest size. A coupling is the size of eQVzz/h, for the isotope's tabulated quadrupole moment Q (Stone, IAEA, INDC(NDS)-0833, 2021).", "Spin–orbit coupling is left out, which can move the gradients at and beside Ta and Te. In our tests it moved some heavy elements' by next to nothing, and Bi's in Bi₂Se₃ by over half.", "The remaining notes are on the crystal's structure and ground state.", "r²SCAN+rVV10 puts Cu's and Ag's filled d levels too high, so such a compound's gap is typically 0.6 to 1.1 eV too narrow, and can close."], "structure": {"origin_choice": 2, "cell": {"a": 6.006, "b": 14.703, "c": 26.145}, "sites": [["Rb", "16g", 0.125, 0.125, 0.3069], ["Cu", "8a", 0.125, 0.125, 0.125], ["Ta", "8b", 0.125, 0.125, 0.625], ["Te", "32h", 0.127, 0.273, 0.817]], "relaxed_in": "r²SCAN+rVV10", "starting_structure": "a calculated one from the Alexandria database"}, "values": {"sites": {"Rb": {"Vzz_1e21_V_per_m2": -1.65, "asymmetry": 0.35, "isotope": "87Rb", "quadrupole_coupling_size_MHz": 5.33, "highest_NQR_line_MHz": 2.72}, "Cu": {"Vzz_1e21_V_per_m2": -1.47, "asymmetry": 0.27, "Vzz_axis": "along a", "isotope": "63Cu", "quadrupole_coupling_size_MHz": 7.84, "highest_NQR_line_MHz": 3.97}, "Ta": {"Vzz_1e21_V_per_m2": -9.19, "asymmetry": 0.4, "isotope": "181Ta", "quadrupole_coupling_size_MHz": 705, "highest_NQR_line_MHz": 149}, "Te": {"Vzz_1e21_V_per_m2": 13.1, "asymmetry": 0.34}}}, "ground_state": {"method": "r²SCAN+rVV10", "program": "dft", "energy_above_hull_meV_per_atom": 7, "magnetic_order": "none"}, "notes_on_the_results": {"notes": ["By Löwdin's projections, Cu's d orbitals hold 9.77 electrons, and dxy + dx²−y² − (dxz + dyz)/2 − dz² is +0.03, with z along the axis of Vzz. These counts move charge from anions to cations, so they compare only between sites with like neighbours, and to about 0.03 electron. A positive imbalance makes Vzz more positive, but uneven p orbitals, which aren't counted, often outweigh it."]}, "run_times": {"this_property": ["r²SCAN+rVV10 single point with electric field gradients (16 atoms, 80 k-points): 11 s on 16 vCPUs (AMD EPYC).", "r²SCAN+rVV10 single point (16 atoms, 80 k-points): 42 s on 16 vCPUs (Intel Xeon).", "Together these used 14 vCPU-minutes."]}}